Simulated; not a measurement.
{"material": "amorphous SiO₂/largely crystalline HfO₂ with an oxide layer of 75% Pa and 25% Eu", "family": "dipole layers between amorphous silica and largely crystalline hafnia", "design": {"dopant": "Pa", "codopant": "Eu", "share": 25}, "added_cations_1e14_per_cm2": {"Eu": 1.81, "Pa": 5.44}, "method": "Learned potentials made this structure. NEP89 quenched the two films, and PET-MAD relaxed them, and then, with every mass set to 25 u, melted the middle of the stack at 5000 K, held it at 3200 K for 4.5 ps, cooled it to 1400 K in 9 ps and then to 100 K, and relaxed it. r²SCAN in VASP at 420 eV (PAW, Γ point, dipole correction) then relaxed it for up to 12 steps, towards 0.12 eV/Å. Atoms tagged 0 stayed where the potentials put them, and those tagged 2 moved as one body. A threshold shift is the vacuum step of a blank, which is the same stack with a layer of HfO₂, less this stack's. The learned potential is poor for open 4f shells, so it melted Y in place of Eu, and only the DFT relaxation tells the two apart. There Eu is trivalent, with its 4f electrons held in the core, so their levels are left out of the gap. Our DFT code has no PAW file of Eu, Gd or Yb with 4f in the core, so VASP calculated these cells. The undoped ones are our DFT code's.", "check_against_measurements": "This method missed its check: for six elements, differences between mean shifts were 0.32 V off, where 0.25 was allowed and predicting no change gives 0.44. That supports a large change's direction, and not its size. The other quantities are unchecked. No measured shift was compared for Eu. No measured shift was compared for Pa.", "limits": "There is no silicon channel, gate metal or fixed charge, and the layer was put at the interface by hand. The potentials have no explicit long-range electrostatics. PET-MAD's energies favour large dipoles more than r²SCAN's do, so it probably exaggerates differences between layers. The slab's free faces can set its gap. The melt's height is fixed by an assumed volume for each oxide, which the added thickness mostly repeats.", "note": "This is one small glass. Its step scatters from glass to glass by 0.6 to 1.2 V, depending on the layer, so only the mean of many is a prediction. A state's shares are of its weight inside VASP's PAW spheres, and another division would give other shares.", "zero_of_the_shifts": "The blank only adds HfO₂ to HfO₂, which should shift nothing, yet its vacuum step lies 0.26 ± 0.05 V from that of the stack with no layer, for an unknown cause. So the zero of these shifts is unsure by about that much, and those from the blank were mostly more negative than the measured ones.", "threshold_shift_of_all_cells_V": {"mean": -0.34, "standard_error": 0.055, "cells": 128, "mean_from_the_stack_with_no_layer": -0.075}, "r2SCAN": {"vacuum_step_hafnia_less_silica_eV": -1.267, "slab_gap_eV": 2.427, "highest_filled_state_shares": {"O": 0.88, "Si": 0.0, "Hf": 0.01, "Eu": 0.01, "Pa": 0.09}, "lowest_empty_state_shares": {"O": 0.02, "Si": 0.0, "Hf": 0.01, "Eu": 0.0, "Pa": 0.98}, "threshold_shift_V": 0.533, "largest_force_left_eV_per_angstrom": 0.094, "dopants": {"Eu": {"effective_coordination_number": 6.81, "oxygen_bond_angstrom": 2.371, "share_of_its_oxygens_on_Si": 0.31, "share_of_its_oxygens_on_Hf": 0.77}, "Pa": {"effective_coordination_number": 5.09, "oxygen_bond_angstrom": 2.172, "share_of_its_oxygens_on_Si": 0.13, "share_of_its_oxygens_on_Hf": 0.77}}, "Si_O_Si_bridges": 44, "oxygens_on_one_Si": 9, "O_O_bonds": 0}, "structure_from_the_learned_potentials": {"cell_angstrom": [10.5, 10.5, 30.0], "elements": "O O Si O O O O O O O Si O O O Si Si O O Si Si O O Si Si O O Si O Si Si O Si Si Si Si Si O Si Si O Si O Si O O O O O Si O O O O O O Si O O O O O O O Si O O Si O O O O O O Hf Hf Hf O O O Hf O O O O O Hf O O O Hf Hf Hf O O O Hf O O O O O Hf O O O O O O O Hf O O O O Hf O Hf O O Hf Hf O O O Hf O O O O O Hf O Hf Hf Hf Hf O Hf O O O Hf O Hf Eu O O O Pa O O O Pa Pa O Eu Pa O O O O O Pa O O O O Pa O O", "tags": "10100010110100101111011010000011100011111111101011110000100000100001011122112221211122111112122221211212212122121111121221112222222111121112222111111111111111111111111111", "positions_angstrom": [[8.484, 8.603, 10.274], [10.096, 2.97, 6.289], [0.96, 9.637, 11.594], [10.276, 7.886, 8.412], [8.275, 9.634, 7.768], [0.673, 5.413, 7.53], [8.404, 5.364, 10.39], [6.567, 9.819, 5.624], [1.217, 6.3, 9.94], [1.936, 0.604, 20.616], [7.968, 6.648, 6.638], [9.872, 2.934, 13.562], [10.433, 0.871, 7.833], [6.603, 4.826, 8.63], [5.955, 8.986, 13.136], [10.237, 1.318, 6.278], [5.0, 3.143, 15.307], [7.729, 1.895, 14.965], [8.532, 3.192, 14.384], [2.334, 5.548, 10.822], [8.426, 7.992, 5.782], [3.467, 2.008, 11.294], [6.958, 3.238, 11.868], [3.906, 7.888, 8.188], [3.656, 6.412, 11.155], [9.047, 0.356, 5.654], [1.273, 0.52, 8.664], [5.052, 3.951, 6.808], [8.095, 9.594, 6.156], [8.754, 8.41, 8.72], [6.15, 2.0, 12.431], [4.719, 7.573, 10.859], [3.107, 2.659, 9.868], [2.573, 0.771, 6.124], [4.541, 2.48, 7.259], [5.128, 10.182, 6.289], [1.445, 8.214, 12.186], [0.475, 4.06, 12.87], [8.634, 8.786, 11.895], [0.292, 5.212, 14.088], [6.797, 5.441, 10.126], [4.835, 8.637, 12.037], [2.619, 1.633, 12.613], [2.792, 4.222, 10.035], [1.723, 5.312, 12.293], [2.347, 10.496, 7.56], [5.402, 10.092, 14.156], [4.578, 6.407, 8.039], [9.215, 3.937, 10.26], [10.444, 3.976, 11.294], [6.148, 6.877, 10.493], [8.148, 2.83, 10.83], [7.896, 7.128, 8.207], [5.435, 1.147, 6.971], [3.135, 2.264, 6.463], [9.962, 4.317, 7.251], [7.297, 9.543, 12.424], [4.354, 2.448, 8.865], [2.32, 7.533, 7.949], [6.473, 6.124, 6.28], [8.878, 5.3, 6.528], [1.109, 0.936, 5.443], [4.167, 8.476, 9.644], [0.96, 6.769, 8.424], [9.624, 3.639, 8.698], [4.681, 8.892, 7.174], [5.628, 5.337, 7.431], [1.792, 1.932, 9.275], [3.78, 10.468, 5.365], [1.716, 0.352, 12.366], [1.765, 2.973, 13.075], [1.098, 9.993, 9.948], [5.836, 5.789, 22.625], [7.091, 2.287, 24.206], [5.588, 2.467, 20.391], [3.615, 10.068, 19.741], [8.56, 5.792, 22.811], [5.837, 2.288, 22.624], [5.799, 0.539, 24.581], [7.739, 0.647, 16.982], [5.798, 7.544, 24.58], [9.55, 0.163, 20.976], [0.775, 7.342, 15.512], [9.023, 1.903, 17.867], [0.544, 4.04, 24.572], [9.676, 7.54, 23.099], [4.152, 3.883, 21.007], [9.05, 10.018, 16.12], [6.369, 2.741, 18.426], [1.726, 6.911, 13.803], [10.294, 8.545, 16.771], [7.094, 9.286, 24.206], [6.256, 5.682, 15.762], [3.312, 2.29, 22.82], [5.84, 9.285, 22.622], [9.674, 4.04, 23.098], [0.545, 0.539, 24.573], [6.939, 4.165, 20.468], [8.561, 9.289, 22.812], [9.739, 4.0, 20.88], [3.054, 5.66, 14.785], [4.424, 7.542, 23.11], [4.49, 7.196, 21.043], [8.241, 7.538, 24.629], [2.986, 4.04, 24.632], [9.217, 4.744, 18.494], [5.798, 4.042, 24.581], [3.125, 10.104, 17.865], [8.239, 4.04, 24.625], [1.836, 9.289, 24.206], [7.388, 7.512, 20.437], [0.544, 7.54, 24.573], [2.793, 7.006, 17.678], [2.367, 8.482, 20.101], [4.714, 2.558, 17.286], [0.78, 3.164, 16.238], [8.464, 3.165, 19.454], [0.587, 5.784, 22.616], [4.711, 0.699, 21.081], [1.838, 5.788, 24.205], [7.093, 5.79, 24.206], [0.957, 2.598, 18.982], [10.057, 7.632, 20.89], [6.076, 4.398, 11.163], [9.675, 0.541, 23.1], [3.309, 9.292, 22.82], [2.985, 0.54, 24.635], [3.31, 5.791, 22.819], [0.584, 2.288, 22.618], [8.241, 0.538, 24.628], [4.425, 0.541, 23.111], [1.202, 10.094, 15.925], [6.115, 6.063, 20.519], [0.461, 9.427, 20.404], [3.129, 6.651, 19.597], [4.426, 4.042, 23.109], [10.499, 6.988, 18.204], [5.712, 1.593, 14.321], [5.409, 9.295, 19.474], [0.586, 9.285, 22.618], [8.557, 2.289, 22.812], [1.838, 2.289, 24.204], [2.984, 7.54, 24.633], [10.294, 5.85, 19.907], [2.754, 3.48, 15.102], [7.328, 1.389, 20.365], [0.302, 9.88, 18.407], [9.895, 9.781, 12.016], [0.814, 1.276, 17.182], [3.837, 2.047, 19.168], [8.629, 4.361, 15.496], [5.702, 0.857, 16.432], [7.207, 9.696, 20.424], [4.39, 6.282, 16.532], [1.718, 5.233, 19.943], [10.32, 5.335, 16.499], [7.762, 6.298, 14.437], [8.758, 7.426, 12.797], [2.936, 1.695, 16.518], [3.074, 8.342, 14.49], [4.978, 6.019, 18.855], [7.545, 3.989, 13.256], [2.139, 2.74, 20.552], [6.218, 7.621, 13.949], [3.58, 1.481, 13.898], [4.922, 8.349, 16.519], [3.653, 4.284, 17.143], [3.548, 9.759, 15.829], [7.815, 9.848, 18.476], [8.81, 7.128, 16.028]]}, "structure_after_r2SCAN": {"cell_angstrom": [10.5, 10.5, 30.0], "elements": "O O Si O O O O O O O Si O O O Si Si O O Si Si O O Si Si O O Si O Si Si O Si Si Si Si Si O Si Si O Si O Si O O O O O Si O O O O O O Si O O O O O O O Si O O Si O O O O O O Hf Hf Hf O O O Hf O O O O O Hf O O O Hf Hf Hf O O O Hf O O O O O Hf O O O O O O O Hf O O O O Hf O Hf O O Hf Hf O O O Hf O O O O O Hf O Hf Hf Hf Hf O Hf O O O Hf O Hf Eu O O O Pa O O O Pa Pa O Eu Pa O O O O O Pa O O O O Pa O O", "tags": "10100010110100101111011010000011100011111111101011110000100000100001011122112221211122111112122221211212212122121111121221112222222111121112222111111111111111111111111111", "positions_angstrom": [[8.512, 8.615, 10.276], [10.096, 2.97, 6.289], [1.034, 9.635, 11.591], [10.276, 7.886, 8.412], [8.275, 9.634, 7.768], [0.673, 5.413, 7.53], [8.447, 5.416, 10.35], [6.567, 9.819, 5.624], [1.252, 6.31, 9.94], [2.124, 0.79, 20.606], [7.968, 6.648, 6.638], [9.931, 3.038, 13.534], [10.433, 0.871, 7.833], [6.603, 4.826, 8.63], [5.991, 9.042, 13.122], [10.237, 1.318, 6.278], [5.042, 3.232, 15.26], [7.785, 2.097, 15.007], [8.606, 3.354, 14.36], [2.39, 5.572, 10.804], [8.426, 7.992, 5.782], [3.535, 1.973, 11.263], [7.024, 3.329, 11.878], [3.906, 7.888, 8.188], [3.717, 6.435, 11.126], [9.047, 0.356, 5.654], [1.273, 0.52, 8.664], [5.052, 3.951, 6.808], [8.095, 9.594, 6.156], [8.754, 8.41, 8.72], [6.244, 2.077, 12.452], [4.763, 7.615, 10.836], [3.116, 2.654, 9.864], [2.573, 0.771, 6.124], [4.541, 2.48, 7.259], [5.128, 10.182, 6.289], [1.554, 8.231, 12.207], [0.598, 4.102, 12.846], [8.692, 8.8, 11.883], [0.632, 5.135, 14.198], [6.835, 5.485, 10.101], [4.882, 8.679, 12.02], [2.702, 1.618, 12.589], [2.821, 4.221, 10.05], [1.816, 5.352, 12.295], [2.347, 10.496, 7.56], [5.481, 10.169, 14.137], [4.578, 6.407, 8.039], [9.27, 3.992, 10.26], [10.506, 4.075, 11.287], [6.194, 6.93, 10.461], [8.218, 2.894, 10.864], [7.896, 7.128, 8.207], [5.435, 1.147, 6.971], [3.135, 2.264, 6.463], [9.962, 4.317, 7.251], [7.36, 9.557, 12.429], [4.354, 2.448, 8.865], [2.32, 7.533, 7.949], [6.473, 6.124, 6.28], [8.878, 5.3, 6.528], [1.109, 0.936, 5.443], [4.179, 8.506, 9.632], [0.96, 6.769, 8.424], [9.624, 3.639, 8.698], [4.681, 8.892, 7.174], [5.628, 5.337, 7.431], [1.79, 1.935, 9.282], [3.78, 10.468, 5.365], [1.791, 0.338, 12.375], [1.819, 2.948, 12.986], [1.132, 9.987, 9.949], [6.037, 6.067, 22.568], [7.292, 2.565, 24.15], [5.753, 2.704, 20.287], [3.791, 10.228, 19.81], [8.76, 6.069, 22.755], [6.038, 2.566, 22.568], [6.0, 0.816, 24.524], [7.803, 1.01, 17.037], [5.998, 7.822, 24.524], [9.728, 0.432, 20.925], [0.847, 7.404, 15.483], [9.148, 2.188, 17.92], [0.745, 4.318, 24.516], [9.877, 7.817, 23.043], [4.354, 4.154, 20.958], [9.398, 10.556, 16.283], [6.41, 2.681, 18.293], [1.886, 6.982, 13.835], [10.43, 8.707, 16.74], [7.294, 9.564, 24.15], [6.438, 5.825, 15.868], [3.513, 2.568, 22.764], [6.041, 9.562, 22.566], [9.875, 4.317, 23.042], [0.746, 0.817, 24.517], [7.098, 4.372, 20.297], [8.762, 9.566, 22.756], [9.965, 4.27, 20.901], [3.277, 5.784, 14.742], [4.624, 7.82, 23.054], [4.668, 7.438, 20.984], [8.442, 7.816, 24.573], [3.187, 4.318, 24.576], [9.37, 4.971, 18.559], [5.999, 4.32, 24.525], [3.429, 10.311, 17.938], [8.44, 4.317, 24.568], [2.037, 9.566, 24.15], [7.552, 7.711, 20.372], [0.745, 7.817, 24.517], [2.927, 7.168, 17.677], [2.514, 8.656, 20.084], [4.694, 2.631, 17.22], [0.8, 3.24, 16.265], [8.732, 3.354, 19.574], [0.788, 6.061, 22.56], [4.852, 1.004, 21.034], [2.038, 6.065, 24.148], [7.294, 6.067, 24.149], [1.029, 2.701, 19.044], [10.216, 7.916, 20.858], [6.12, 4.456, 11.159], [9.876, 0.818, 23.044], [3.51, 9.57, 22.764], [3.186, 0.818, 24.579], [3.511, 6.069, 22.762], [0.785, 2.565, 22.562], [8.442, 0.816, 24.571], [4.626, 0.818, 23.055], [1.427, 10.049, 16.048], [6.267, 6.285, 20.454], [0.678, 9.683, 20.406], [3.28, 6.836, 19.581], [4.627, 4.32, 23.053], [10.634, 7.218, 18.186], [5.774, 1.679, 14.314], [5.624, 9.539, 19.587], [0.787, 9.563, 22.562], [8.758, 2.566, 22.756], [2.039, 2.567, 24.148], [3.185, 7.818, 24.577], [10.442, 6.121, 19.902], [2.761, 3.614, 15.016], [7.506, 1.662, 20.353], [0.426, 10.043, 18.433], [9.97, 9.768, 12.024], [0.785, 1.375, 17.169], [3.899, 2.358, 19.169], [8.772, 4.567, 15.428], [5.754, 0.968, 16.365], [7.442, 9.923, 20.417], [4.509, 6.416, 16.509], [1.849, 5.438, 19.893], [10.5, 5.435, 16.544], [7.829, 6.466, 14.495], [8.818, 7.439, 12.789], [2.937, 1.774, 16.492], [3.178, 8.391, 14.596], [5.096, 6.201, 18.812], [7.609, 4.127, 13.246], [2.297, 2.976, 20.528], [6.231, 7.669, 13.942], [3.667, 1.507, 13.881], [5.046, 8.476, 16.548], [3.754, 4.421, 17.097], [3.69, 9.89, 15.869], [7.895, 10.127, 18.427], [8.885, 7.481, 15.973]]}, "run_times": ["melt and quench of 2 cells with the learned potential PET-MAD, 64 runs (170 atoms): 2,748 to 5,863 s each on 4 vCPUs (AMD EPYC, Intel Xeon).", "r²SCAN relaxation in VASP, 128 runs (170 atoms): 1,240 to 6,112 s each on 16 vCPUs (AMD EPYC, Intel Xeon).", "HSE06 single point in VASP, 4 runs (170 atoms): 1,778 to 3,280 s each on 16 vCPUs (AMD EPYC)."]}